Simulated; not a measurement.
{"material": "amorphous Zn₆₆In₁₇W₁₇ oxide", "family": "amorphous oxide semiconductors", "design": {"base": "Zn", "second": "In", "second_percent": 17, "third": "W", "third_percent": 17, "fourth": null, "fourth_percent": 0}, "nominal_atomic_percent": {"In": 7.01, "O": 58.76, "W": 7.01, "Zn": 27.22}, "method": "One cell of this glass, which learned potentials quenched from the melt and DFT then relaxed. One cell's values scatter about the glass's. Springs kept the hot anions from pairing. So fast a quench leaves more disorder than a real glass has, and the composition may really crystallise or unmix. VASP then calculated the cells in r²SCAN+rVV10 at one k-point, without spin. A cell counts as relaxed if no force is over 0.15 eV/Å. A learned potential proposes how the ions follow a strain or a field, and directions in which it slides are pinned. That can leave one cell's modulus a fifth too high. The moduli are Voigt's averages, an upper bound. Neighbours are counted within 1.32 times the cation's usual distance to its three nearest anions, and their means are over the cations. The mean bond length averages each kind of bond's median. The formation energy is from the elements' crystals and molecules, whose runs had their own cutoff and k-meshes, with no correction. The electrons' responses are plain r²SCAN's. The spectrum is of independent electrons on a finer mesh, with the empty bands raised by HSE06's shift. Tauc's line is fitted where α is 30,000 to 200,000 per cm, and no gap is given where it ends well below the cells' lowest transitions. The index is at 633 nm, from ε∞ in a finite field, with that spectrum's dispersion.", "check_against_measurements": {"summary": "Against measurements on dense films and bulk glasses of oxides and oxynitrides, this method's mean error, and its root-mean-square error in a change, were: density 1% low and 5% (45 cases); Young's modulus 18% low and 21% (29 cases); index 1% high and 3% (34 cases); dielectric constant κ 3% low and 37% (76 cases); Tauc gap 13% low and 23% (31 cases, and 1 with no value). Over amorphous materials of all sorts, they were 1% high and 2% for 50 bond lengths, and 1% high and 13% for 53 coordination numbers. No formation energy or thermal conductivity was compared.", "properties": {"density": {"bar": "met", "least_change_taken_as_resolved": "12%"}, "Young's modulus": {"bar": "missed, with an error in a change of 21% (23% among films), against a bar of 11% and 64% for predicting no change", "least_change_taken_as_resolved": "26%"}, "refractive index": {"bar": "missed, with an error in a change of 4.1% among films, against a bar of 3.5% and 19% for predicting no change", "least_change_taken_as_resolved": "7%"}, "dielectric constant κ": {"bar": "missed, with an error in a change of 37% (45% among films), against a bar of 15% and 90% for predicting no change", "least_change_taken_as_resolved": "57%"}, "mean bond length": {"bar": "missed, with an error in a change of 2.7% among films, against a bar of 2% and 22% for predicting no change", "least_change_taken_as_resolved": "4%"}, "mean coordination number": {"bar": "missed, with an error in a change of 13% (15% among films), against a bar of 10% and 69% for predicting no change", "least_change_taken_as_resolved": "17%"}}}, "atoms_in_the_cell": {"In": 6, "O": 57, "W": 7, "Zn": 27}, "density_g_per_cm3": 6.049, "youngs_modulus_gpa": 72.973, "mean_coordination": 4.65, "mean_bond_length_angstrom": 1.98, "formation_energy_ev_per_atom": -1.772, "bulk_modulus_gpa": 72.243, "shear_modulus_gpa": 27.4, "failures": [], "structure_from_the_learned_potential": {"cubic_cell_side_angstrom": 10.901, "positions_angstrom": {"In": [[4.989, 8.087, 2.228], [9.098, 8.986, 3.131], [10.091, 5.903, 7.625], [6.91, 9.741, 0.289], [2.259, 10.24, 0.664], [9.101, 0.488, 6.461]], "O": [[2.564, 8.421, 4.664], [4.731, 3.337, 0.859], [2.335, 4.28, 1.682], [5.238, 8.407, 0.149], [0.691, 6.684, 6.389], [5.22, 10.692, 4.925], [6.534, 10.231, 9.121], [0.821, 9.839, 7.237], [7.053, 9.248, 2.32], [10.589, 6.793, 9.605], [8.317, 8.32, 10.058], [5.962, 0.783, 0.726], [9.748, 4.734, 5.853], [9.896, 5.229, 0.961], [3.242, 9.952, 9.649], [8.642, 0.145, 0.042], [4.542, 5.46, 10.145], [1.104, 3.329, 10.209], [1.068, 3.983, 7.413], [5.625, 7.824, 4.247], [9.845, 2.525, 0.558], [8.402, 10.38, 4.677], [3.361, 9.568, 2.38], [2.903, 1.215, 10.799], [0.31, 10.705, 10.508], [6.534, 1.778, 3.434], [10.736, 1.244, 5.408], [0.321, 9.247, 3.567], [8.563, 7.299, 7.499], [4.666, 1.999, 8.978], [5.868, 6.169, 1.859], [6.982, 2.973, 9.333], [7.316, 3.231, 1.349], [1.032, 0.915, 1.814], [6.734, 4.899, 4.805], [9.752, 4.18, 8.892], [2.292, 0.667, 4.639], [4.07, 1.834, 2.749], [10.166, 1.529, 8.339], [3.512, 5.572, 5.194], [1.6, 3.79, 4.566], [9.625, 7.913, 1.348], [1.399, 8.436, 1.254], [8.916, 9.983, 7.967], [4.465, 2.746, 5.782], [0.764, 6.54, 3.416], [6.636, 9.164, 6.6], [3.709, 8.146, 7.188], [8.668, 7.154, 3.994], [3.178, 6.827, 2.492], [1.797, 1.62, 8.245], [6.148, 7.605, 8.739], [9.561, 0.246, 2.467], [3.683, 0.135, 7.347], [7.687, 1.957, 6.057], [7.849, 5.79, 10.504], [9.207, 3.05, 3.71]], "W": [[1.724, 8.06, 3.017], [0.274, 3.012, 8.677], [9.29, 6.92, 10.829], [7.492, 8.634, 8.067], [5.84, 2.199, 1.778], [10.129, 0.781, 0.799], [3.296, 0.861, 8.961]], "Zn": [[8.979, 3.955, 2.106], [6.718, 1.177, 9.156], [1.546, 0.448, 6.377], [5.279, 3.792, 9.74], [3.015, 2.461, 4.616], [1.771, 8.321, 6.62], [6.67, 9.484, 4.448], [4.167, 7.352, 5.386], [0.599, 0.334, 3.702], [5.888, 1.553, 5.433], [0.726, 4.576, 0.808], [8.307, 3.827, 10.32], [10.683, 10.265, 8.74], [6.029, 6.566, 10.668], [4.119, 5.272, 1.16], [10.181, 6.328, 4.744], [8.091, 3.763, 5.398], [2.669, 2.372, 1.432], [8.382, 1.266, 3.778], [1.876, 5.134, 6.079], [2.398, 5.192, 3.433], [3.833, 0.016, 3.64], [5.054, 4.441, 5.322], [4.65, 9.682, 6.452], [6.921, 6.357, 3.588], [4.387, 8.445, 9.117], [10.744, 3.154, 4.928]]}}, "structure_relaxed_by_dft": {"cubic_cell_side_angstrom": 10.85, "positions_angstrom": {"In": [[4.978, 8.045, 2.213], [9.061, 8.972, 3.111], [10.057, 5.873, 7.62], [6.869, 9.708, 0.268], [2.22, 10.144, 0.634], [9.102, 0.461, 6.446]], "O": [[2.564, 8.38, 4.639], [4.688, 3.336, 0.82], [2.323, 4.262, 1.698], [5.202, 8.363, 0.138], [0.687, 6.652, 6.363], [5.198, 10.637, 4.895], [6.472, 10.178, 9.054], [0.758, 9.794, 7.163], [7.01, 9.218, 2.303], [10.567, 6.814, 9.557], [8.247, 8.29, 10.005], [5.915, 0.782, 0.716], [9.715, 4.704, 5.865], [9.859, 5.274, 0.999], [3.18, 9.846, 9.566], [8.581, 0.174, 0.01], [4.49, 5.464, 10.057], [1.13, 3.267, 10.234], [1.112, 3.974, 7.434], [5.606, 7.778, 4.225], [9.751, 2.565, 0.532], [8.389, 10.323, 4.664], [3.327, 9.507, 2.352], [2.932, 1.149, 10.761], [0.304, 10.647, 10.472], [6.485, 1.81, 3.429], [10.699, 1.245, 5.373], [0.344, 9.232, 3.512], [8.519, 7.245, 7.448], [4.664, 1.949, 8.929], [5.863, 6.129, 1.839], [6.95, 2.992, 9.211], [7.26, 3.242, 1.32], [0.997, 0.959, 1.788], [6.718, 4.886, 4.817], [9.739, 4.176, 8.893], [2.301, 0.675, 4.599], [4.035, 1.861, 2.739], [10.1, 1.532, 8.308], [3.512, 5.534, 5.187], [1.607, 3.768, 4.564], [9.582, 7.964, 1.321], [1.397, 8.331, 1.21], [8.867, 9.924, 7.949], [4.442, 2.724, 5.835], [0.761, 6.495, 3.399], [6.61, 9.122, 6.55], [3.679, 8.079, 7.16], [8.644, 7.132, 3.963], [3.19, 6.778, 2.47], [1.772, 1.595, 8.25], [6.104, 7.525, 8.677], [9.481, 0.276, 2.441], [3.615, 0.116, 7.27], [7.671, 1.914, 6.018], [7.834, 5.763, 10.439], [9.168, 3.067, 3.694]], "W": [[1.717, 8.009, 2.994], [0.3, 2.986, 8.678], [9.268, 6.902, 10.791], [7.448, 8.576, 8.033], [5.787, 2.204, 1.766], [10.063, 0.814, 0.784], [3.285, 0.818, 8.918]], "Zn": [[8.903, 3.965, 2.092], [6.676, 1.184, 9.071], [1.572, 0.429, 6.334], [5.237, 3.776, 9.673], [3.039, 2.461, 4.593], [1.759, 8.29, 6.579], [6.653, 9.426, 4.444], [4.161, 7.313, 5.368], [0.597, 0.377, 3.677], [5.856, 1.536, 5.425], [0.719, 4.571, 0.833], [8.257, 3.789, 10.264], [10.631, 10.201, 8.716], [6.025, 6.522, 10.601], [4.071, 5.272, 1.13], [10.136, 6.307, 4.748], [8.066, 3.737, 5.403], [2.61, 2.356, 1.396], [8.331, 1.287, 3.791], [1.882, 5.102, 6.08], [2.437, 5.157, 3.446], [3.823, 0.007, 3.602], [5.057, 4.416, 5.387], [4.644, 9.624, 6.438], [6.905, 6.312, 3.568], [4.333, 8.326, 9.085], [10.701, 3.156, 4.914]]}}, "run_times": ["melt and quench on the learned potential PET-MAD-S 1.6 (with VASP's single points, to correct its pressure), 6 runs (97 to 104 atoms): 3,011 to 4,914 s each on 16 vCPUs (AMD EPYC).", "r²SCAN+rVV10 relaxation in VASP, 6 runs (97 to 104 atoms): 729 to 3,340 s each on 16 vCPUs (AMD EPYC, Intel Xeon).", "r²SCAN response to a field in VASP, 4 runs (97 to 104 atoms): 1,844 to 3,688 s each on 16 vCPUs (AMD EPYC, Intel Xeon).", "r²SCAN+rVV10 force constants in VASP, 4 runs (97 to 104 atoms): 1,787 to 2,818 s each on 16 vCPUs (AMD EPYC, Intel Xeon).", "r²SCAN+rVV10 elastic constants in VASP, 6 runs (97 to 104 atoms): 2,566 to 6,013 s each on 16 vCPUs (AMD EPYC, Intel Xeon).", "HSE06 levels in VASP, 4 runs (97 to 104 atoms): 258 to 716 s each on 16 vCPUs (AMD EPYC, Intel Xeon).", "r²SCAN optical spectrum in VASP, 4 runs (97 to 104 atoms): 1,383 to 2,225 s each on 16 vCPUs (AMD EPYC, Intel Xeon)."]}